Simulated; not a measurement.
{"film": "amorphous In–Ga oxide (In:Ga = 1:2)", "defect": "an oxygen vacancy", "method": "Plane-wave PAW DFT in VASP 6.6.1, with the potentials In_d, Ga_d_GW, Zn, O and H, at 450 eV, in a periodic amorphous cell of about 72 metal atoms, made self-consistent at the one k-point (¼, ¼, ¼). Each run begins with a rough one in PBEsol, which in a charged cell gives a BRMIX warning, as it starts from neutral atoms. Every run is a single point at a structure that r²SCAN relaxed in our DFT code, in a cell that a learned potential had quenched. A defect's structure is a minimum from a search about one site. It needn't be the lowest there, nor its charge the stable one. The cell has one defect for about 100 O, and a uniform background cancels any charge. Its O are matched to the perfect film's by the least movement, which also names any vacant site, and a distance from the defect is from the nearest of that site and its H. r²SCAN and LAK are meta-GGAs, and HSE06 is a screened hybrid. A quadrupole coupling, as NMR sees it, is C_Q = eQV_zz/h, where V_zz is the largest principal value in size of the electric field gradient at the nucleus, with the atoms at rest and no spin. η is that tensor's asymmetry, from 0 to 1, and near 1 the sign of C_Q means little. Q is 2.85783 for ²H, −25.58 for ¹⁷O, 772 for ¹¹⁵In, 107 for ⁷¹Ga and 122 for ⁶⁷Zn, in mb (Pyykkö, Mol. Phys. 116, 1328, 2018), the last good to 8%. The cores are frozen, so their polarisation is left out. The atoms described are any H, any hydroxyl's O, the nearest metal to any H on metal and, where electrons are trapped, the nearby metal or pair of metals whose spheres gain most s electrons in r²SCAN. Beside an H, those must also match the metals that hold the electrons in our DFT code. If that leaves no O or no metal, the most changed one is added, which is that within 4 Å whose 1s level the defect moves most, up or down. In, Ga and Zn count as bonded to O within 2.65, 2.35 and 2.5 Å, and to H within 2.45, 2.2 and 2.25, and H to O within 1.3.", "film's_making": "The film is modelled by 8 cubic, periodic and stoichiometric cells of 180 atoms, with no surface and no hydrogen of their own. A learned potential cooled each from a melt, at 10 K/ps from 1,900 to 700 K, at no pressure. r²SCAN relaxed the cells to zero pressure, though a cube keeps a shear stress of about 1 GPa, and aged them: it put a vacancy (neutral, and +2) or a proton at each O, or a hydride beside each metal atom, relaxed, undid that and relaxed again, and kept any form that was over 0.04 eV lower with no O–O or metal–metal bond. A wider search can still find lower ones. A sputtered or ALD film isn't made so, and its structure may differ.", "known_errors": "Against PySCF's r²SCAN with all electrons in 11 small molecules, the gradients at In, Ga and Zn were on average 10 to 12% too small with the usual potentials, and 2 to 4% with semicore ones, which free the next s and p shells. With either they were about 4% too small at O, and 3% too large at H. In four cells of amorphous InGaZnO₄, semicore potentials raised In's by 10%, Ga's by 9% and Zn's by 4%. No value here is corrected for that. In five defects' cells with the usual potentials, a cutoff of 600 eV or four k-points moved an element's in r²SCAN by under 1% on average. No larger cell was tried, and no second code has repeated a film.", "lab_check": "Against seven measured couplings of Zn, Ga and O in crystalline oxides and hydroxides, r²SCAN's median miss was 20%, which misses our bar of 15%, LAK's 20% and HSE06's 18%. r²SCAN's were 20 to 26% too small at three Ga, 43% at the one Zn, and up to 17% too large at three O. With semicore potentials, which we tried afterwards, its median miss was 18%. We found none at In or H, or in a film.", "series": "Quadrupole couplings: oxygen vacancies in amorphous In–Ga oxide (In:Ga = 1:2)", "cell": {"name": "cell 4, site 116", "atoms_with_no_defect": "In24 Ga48 O108", "side_Å": 13.1, "film's_density_g/cm³": 5.82}, "charge": "0", "metals_about_the_vacant_site_in_the_perfect_film": "InGa2", "atoms_within_4_Å_of_the_defect_or_described_below,_by_their_numbers_in_this_cell,_xyz_in_Å": "the vacant site: 0.00 0.00 0.00; Ga 69: 0.96 1.17 0.05; In 22: -0.70 0.02 -1.74; O 136: 1.61 0.29 1.69; Ga 24: 0.41 -1.00 2.14; O 79: -0.15 -2.37 1.01; O 127: 2.55 1.12 -0.98; O 175: 0.70 2.86 0.73; O 102: -2.67 -1.58 -0.05; O 167: -1.18 -0.50 2.85; In 18: 0.75 -2.98 -0.76; O 109: 0.45 1.63 -2.77; O 95: 2.64 -1.91 0.04; O 157: -0.91 -2.41 -2.03; O 170: 1.95 -0.72 -2.73; O 91: -2.69 0.49 -2.09; Ga 31: 3.29 -0.61 -1.22; In 3: -2.18 -2.35 1.80; O 151: -1.32 3.43 -1.40", "nuclei": [{"nucleus": "¹⁷O of atom 136", "is": "the most changed O within 4 Å", "neighbours_(and_how_many_O_each_metal_has)": "Ga at 1.82 Å (4 O), Ga at 1.96 Å (3 O), In at 2.10 Å (5 O)", "from_the_defect_Å": 2.35, "in_the_perfect_film": "Ga at 1.91 Å (4 O), Ga at 1.91 Å (5 O), In at 2.12 Å (6 O), In at 2.58 Å (6 O)", "moved_from_there_Å": 0.31, "in_the_perfect_film_in_r²SCAN": {"C_Q_MHz": 3.1, "η": 0.05}, "C_Q_MHz": {"r²SCAN": 4.8, "LAK": 4.48, "HSE06": 4.97}, "η": {"r²SCAN": 0.28, "LAK": 0.27, "HSE06": 0.28}}, {"nucleus": "¹¹⁵In of atom 22", "is": "a metal with a share of the trapped electrons", "neighbours": "O at 2.08, 2.23, 2.41 and 2.45 Å; nearest metal Ga at 2.70 Å", "from_the_defect_Å": 1.87, "in_the_perfect_film": "O at 2.05, 2.09, 2.14, 2.25 and 2.25 Å; nearest metal Ga at 3.04 Å", "moved_from_there_Å": 0.26, "s_electrons_gained_in_r²SCAN": 0.15, "in_the_perfect_film_in_r²SCAN": {"C_Q_MHz": -156, "η": 0.48}, "C_Q_MHz": {"r²SCAN": -364, "LAK": -371, "HSE06": -386}, "η": {"r²SCAN": 0.37, "LAK": 0.36, "HSE06": 0.37}}, {"nucleus": "⁷¹Ga of atom 69", "is": "a metal with a share of the trapped electrons", "neighbours": "O at 1.85, 1.90 and 1.96 Å; nearest metal In at 2.70 Å", "from_the_defect_Å": 1.51, "in_the_perfect_film": "O at 1.81, 1.84, 1.86 and 1.91 Å; nearest metal Ga at 2.78 Å", "moved_from_there_Å": 0.38, "s_electrons_gained_in_r²SCAN": 0.07, "in_the_perfect_film_in_r²SCAN": {"C_Q_MHz": 18.7, "η": 0.78}, "C_Q_MHz": {"r²SCAN": 15.1, "LAK": 16.1, "HSE06": 15.8}, "η": {"r²SCAN": 0.95, "LAK": 0.96, "HSE06": 0.96}}], "other_atoms_within_4_Å": {"columns": "the atom (and its neighbours), its distance from the defect in Å, C_Q in MHz in the perfect film in r²SCAN, the same here in r²SCAN, LAK and HSE06, and η here in r²SCAN", "rows": ["Ga 24 (4 O, was 5 O) 2.40 16.9 19.9 20.1 20.7 0.38", "O 79 (In3Ga) 2.58 -2.94 3.75 3.55 3.88 0.74", "O 127 (Ga3) 2.96 3.90 4.46 4.26 4.58 0.47", "O 175 (Ga3) 3.04 5.34 5.47 5.12 5.66 0.44", "O 102 (In3) 3.11 4.27 4.09 3.79 4.32 0.28", "O 167 (In2Ga) 3.12 -3.95 5.06 4.75 5.27 0.76", "In 18 (5 O) 3.17 -252 -269 -269 -285 0.47", "O 109 (InGa2) 3.24 5.23 5.01 4.72 5.18 0.57", "O 95 (In2Ga2) 3.26 3.33 3.23 3.11 3.33 0.80", "O 157 (In3Ga) 3.28 2.56 2.85 2.72 2.98 0.85", "O 170 (Ga3) 3.43 3.66 4.25 4.06 4.39 0.58", "O 91 (In2Ga) 3.44 5.21 5.18 4.77 5.46 0.30", "Ga 31 (5 O) 3.56 9.8 -12.2 -12.4 -12.6 0.81", "In 3 (6 O, was 5 O) 3.68 301 259 258 269 0.63", "O 151 (Ga3) 3.93 5.69 5.62 5.31 5.79 0.19"]}, "run_times": ["r²SCAN ground state, with core levels and field gradients, in VASP, 2 runs (179 to 180 atoms): 510 to 738 s each on 16 vCPUs (AMD EPYC, Intel Xeon).", "LAK ground state, with core levels and field gradients, in VASP (179 atoms): 946 s on 16 vCPUs (AMD EPYC).", "HSE06 ground state, with core levels and field gradients, in VASP (179 atoms): 3,592 s on 16 vCPUs (AMD EPYC)."]}